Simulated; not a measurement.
{"formula": "V2Cr4Zn3C3", "space_group": "C2/c", "property": "electric field gradients and quadrupole couplings", "method": {"name": "r²SCAN", "program": "dft", "known_error": "In our tests on 74 crystals, none a known magnet or with a U, 83 quadrupole couplings lay typically 10% from the measured ones, but small ones can be far off, and in four salts with nearly degenerate d orbitals Fe's Mössbauer splittings were mostly 1.6 to 3 times too large."}, "notes": ["The gradients are for atoms at rest. Vzz is the tensor's principal value of largest size. A coupling is the size of eQVzz/h, for the isotope's tabulated quadrupole moment Q (Stone, IAEA, INDC(NDS)-0833, 2021). A site's number counts its element's sites in the structure's order.", "The gradients are those of the magnetic state, whose order, uneven filling of the orbitals or slight distortion can give a site a gradient or an asymmetry that the structure's symmetry forbids. Where it makes a site's atoms differ, the largest is given. An NQR line leaves out the hyperfine field of that order, which would split it.", "The remaining notes are on the crystal's structure and ground state.", "r²SCAN puts the magnetic metals Cr, Fe and Co too low in energy beside many of their compounds, so one that has been made can seem unstable, most of all where that element is among its competing phases.", "r²SCAN can give a metal moments that are too large, or that the real one lacks, and can choose the wrong order."], "caution": "Some of these results are doubtful; see the notes after them.", "values": {"sites": {"V": {"Vzz_1e21_V_per_m2": 0.65, "asymmetry": 0.79, "Vzz_axis": "at 48° to its shortest bond (to C)", "isotope": "51V", "quadrupole_coupling_size_MHz": 0.813, "highest_NQR_line_MHz": 0.163}, "Cr1": {"Vzz_1e21_V_per_m2": -1.42, "asymmetry": 0.8, "isotope": "53Cr", "quadrupole_coupling_size_MHz": 5.15, "highest_NQR_line_MHz": 2.83}, "Cr2": {"Vzz_1e21_V_per_m2": -1.4, "asymmetry": 0.8, "isotope": "53Cr", "quadrupole_coupling_size_MHz": 5.09, "highest_NQR_line_MHz": 2.81}, "Zn1": {"Vzz_1e21_V_per_m2": -7.36, "asymmetry": 0.06, "isotope": "67Zn", "quadrupole_coupling_size_MHz": 21.7, "highest_NQR_line_MHz": 6.51}, "Zn2": {"Vzz_1e21_V_per_m2": -7.43, "asymmetry": 0.04, "isotope": "67Zn", "quadrupole_coupling_size_MHz": 21.9, "highest_NQR_line_MHz": 6.57}, "C1": {"Vzz_1e21_V_per_m2": -0.29, "asymmetry": 0.67}, "C2": {"Vzz_1e21_V_per_m2": 0.17, "asymmetry": 0.45}}}, "structure": {"cell": {"a": 8.644, "b": 4.993, "c": 13.116, "beta": 102.74}, "sites": [["V", "8f", 0.0547, 0.0837, 0.9121], ["Cr", "8f", 0.1102, 0.4165, 0.082], ["Cr", "8f", 0.2231, 0.4158, 0.418], ["Zn", "4e", 0, 0.5634, 0.25], ["Zn", "8f", 0.1758, 0.0925, 0.2495], ["C", "4c", 0.25, 0.25, 0], ["C", "8f", 0.0828, 0.2488, 0.5]], "relaxed_in": "r²SCAN", "starting_structure": "a calculated one from the Open Quantum Materials Database"}, "ground_state": {"method": "r²SCAN", "program": "dft", "energy_above_hull_meV_per_atom": 116, "magnetic_order": "antiferromagnetic"}, "notes_on_the_results": {"notes": ["By Löwdin's projections, V's d orbitals hold 3.95 electrons, and dxy + dx²−y² − (dxz + dyz)/2 − dz² is −0.12, with z along the axis of Vzz. These counts move charge from anions to cations, so they compare only between sites with like neighbours, and to about 0.03 electron. A positive imbalance makes Vzz more positive, but uneven p orbitals, which aren't counted, often outweigh it.", "At Cr1, Cr2, Zn1, Zn2, C1 and C2, a coarser mesh of k-points may change the gradient by up to a quarter, or by 0.04 × 10²¹ V/m² where it is small.", "Where the asymmetry is near 1, Vzz's sign and axis say little."]}, "run_times": {"this_property": ["r²SCAN single point with electric field gradients, 2 runs (24 atoms, spin-polarised): 2.8 min (363 k-points) and 17 min (672 k-points) on 16 vCPUs.", "r²SCAN single point (24 atoms, 363 k-points, spin-polarised): 7.5 min on 16 vCPUs (Intel Xeon).", "Together these used 7.2 vCPU-hours."]}}